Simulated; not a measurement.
{"formula": "Sr3Zn3In2", "space_group": "Cmcm", "property": "orbital make-up of the electronic states", "method": {"name": "r²SCAN, with Löwdin's projections of the states", "program": "our DFT code", "known_error": "In our tests on 61 crystals, our DFT code and VASP agreed within 0.05 eV on a centre and 1 point on a share nine times in ten, but another choice of orbitals often changes a share by 10 to 60% of itself, and typically moves a centre by 0.1 eV, or by 0.3 for an early metal's d and 0.7 for a metal's p."}, "notes": ["Our DFT code projects the states on free atoms' orbitals, made orthogonal by Löwdin's method, and our own script averages over energy, so counts and shares are approximate.", "A shell's centre is the mean energy of the middle 80% of its filled states, over all its element's atoms, and its marks are the means around their 10% and 90% points. Its count includes its share of the bonds, so a formally empty shell has one too.", "In our tests against measurement (in arXiv:1505.05245 and arXiv:2007.11150), r²SCAN put the d states of Zn and Cd 1.6 to 3.2 eV too high.", "Energies are from the Fermi level, and states are counted down to −17 eV. A shell may have gaps between its marks, so its centre is a mean and needn't be a level. Weight in a distant band can pull a mark far out, and the centre too.", "Densities of states are of both spins, and are converged to about 5%, except beside narrow peaks and in dips. Those at the Fermi level are averaged over about 0.1 eV, so beside a steep edge they take in its tail.", "The rest of the states lies in shells that aren't named, such as most elements' outer s, or in no orbital, as between the atoms. Most metals' empty p shells aren't projected on, so their neighbours' counts and shares take in part of that weight.", "The empty d shell of Sr is projected on for the shares, and not for the counts.", "The d shell of Sr is wide enough to take in part of the neighbours' states, so its weight at the Fermi level can be too high.", "These states are calculated without spin–orbit coupling, which would split In 5p."], "values": {"filled_shells": {"Zn 3d": {"electrons_per_atom": 10.0, "centre_eV": -7.23, "lower_mark_eV": -7.4, "upper_mark_eV": -7.1}, "In 5s": {"electrons_per_atom": 1.6, "centre_eV": -5.21, "lower_mark_eV": -7.6, "upper_mark_eV": -2.0}, "In 5p": {"electrons_per_atom": 3.2, "centre_eV": -1.77, "lower_mark_eV": -5.1, "upper_mark_eV": -0.3}}, "states_at_the_fermi_level_per_eV_per_atom": 0.55, "mean_states_per_eV_per_atom_in_ranges_from_the_fermi_level": {"−1.5 to 0 eV": 0.55, "−0.3 to 0 eV": 0.69, "0 to 0.3 eV": 0.59, "0 to 1.5 eV": 0.52}, "shares_at_the_fermi_level_percent": {"Sr 4d": 43, "In 5p": 32, "In 5s": 1, "the rest": 23}, "states_at_the_fermi_level_per_eV_per_atom_of_its_element": {"Sr 4d": 0.63, "Zn 3d": 0.007, "In 5s": 0.033, "In 5p": 0.71}}, "structure": {"cell": {"a": 4.647, "b": 12.007, "c": 15.997}, "sites": [["Sr", "4c", 0, 0.1385, 0.25], ["Sr", "8f", 0, 0.422, 0.1106], ["Zn", "4c", 0, 0.8447, 0.25], ["Zn", "8f", 0, 0.1045, 0.0324], ["In", "8f", 0, 0.2874, 0.5853]], "relaxed_in": "r²SCAN", "starting_structure": "a calculated one from the Alexandria database"}, "ground_state": {"method": "r²SCAN", "program": "our DFT code", "energy_above_hull_meV_per_atom": 40, "magnetic_order": "none"}, "notes_on_the_results": {"notes": ["Within 1.5 eV of the Fermi level the density of states, per eV and atom and averaged over about 0.1 eV, is highest (0.82) at +1.10 eV. Within 1.5 eV of the Fermi level it is lowest (0.35) at the lower end of that range."]}, "run_times": {"this_property": ["Our DFT code, r²SCAN single point with density of states, 2 runs (16 atoms, 192 k-points, 1,125-point k-mesh for the density of states): 89 s to 2.1 min each on 16 vCPUs (Intel Xeon).", "Of these, the runs added for the analysis of the shells (methods run: r²SCAN) used 24 vCPU-minutes.", "Of these, the runs added for the analysis of the Fermi level (methods run: r²SCAN) used 34 vCPU-minutes.", "A calculation may also rest on runs that weren't added for it."]}}